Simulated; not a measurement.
{"series": "Loss of Cp from MCp(cod) as a radical, in the gas", "what_changes": "the central atom, M", "about": "These values are gathered from the members' own records, and the series may have further members that aren't given here. A pair of members is compared in the methods that have both. The methods disagree on it if two put it in opposite orders, each by more than any stated margin, and it's otherwise too close to tell if one is within that margin. Signs are counted likewise. A percentage is null where the mean size is within the margin. Agreement between methods doesn't show that they're right.", "quantities": [{"quantity": "the reaction's enthalpy at 298 K, in kJ/mol", "methods_and_checks": ["Single points, in Gaussian bases, on PBE0-D3(BJ) structures, with shared vibrational and spin–orbit terms. CCSD(T) is in a triple-zeta basis, with MP2's correction to quadruple zeta. A member may never have been made. The check that follows covers only the members that are marked as within it. On 30 measured transition metals' bond enthalpies (nearly all to F, Cl or methyl, and none of them to Zr or Hf), ωB97M-V is off by a mean of 18 kJ/mol (4.8%), and passes the marks that were set beforehand."], "members": [{"member": "CoCp(cod)", "note": "ωB97M-V's reaction energy is 53 kJ/mol below CCSD(T)'s 456 (both electronic), so the main value is unsure. In ωB97M-V, Co(cod) is a mixture of spins (⟨S²⟩ is 1.05, against 0.75 for a pure doublet), and its energy isn't corrected for that. The DFT code warned of Co(cod) in CCSD(T) (reference not lowest), so that method's value is less sure. Its own record has more doubts.", "ωB97M-V": 381.8, "PBE0-D3(BJ)": 365.8, "r²SCAN-D4": 395.7, "ωB97M(2)": 523.1, "CCSD(T)": 434.6}, {"member": "RhCp(cod)", "note": "ωB97M-V's reaction energy is 28 kJ/mol below CCSD(T)'s 434 (both electronic), so the main value is unsure. Its own record has more doubts.", "ωB97M-V": 388.5, "PBE0-D3(BJ)": 381.9, "r²SCAN-D4": 382.6, "ωB97M(2)": 436.0, "CCSD(T)": 416.5}, {"member": "IrCp(cod)", "ωB97M-V": 482.2, "PBE0-D3(BJ)": 468.4, "r²SCAN-D4": 451.7, "ωB97M(2)": 515.7, "CCSD(T)": 484.0}], "agreement": {"margin": 4.0, "all methods": {"on_each_member's_sign": {"agree": 3, "disagree": 0}, "on_each_pair's_order": {"agree": 1, "disagree": 2}}, "PBE0-D3(BJ) against ωB97M-V": {"on_each_member's_sign": {"agree": 3, "disagree": 0}, "on_each_pair's_order": {"agree": 3, "disagree": 0}, "mean_difference": -12.1, "mean_absolute_difference_as_percent_of_the_mean_size": 2.9, "mean_absolute_difference_in_changes_between_members_as_percent_of_their_mean_size": 9.4}, "r²SCAN-D4 against ωB97M-V": {"on_each_member's_sign": {"agree": 3, "disagree": 0}, "on_each_pair's_order": {"agree": 2, "disagree": 1}, "mean_difference": -7.5, "mean_absolute_difference_as_percent_of_the_mean_size": 4.0, "mean_absolute_difference_in_changes_between_members_as_percent_of_their_mean_size": 44.2}, "ωB97M(2) against ωB97M-V": {"on_each_member's_sign": {"agree": 3, "disagree": 0}, "on_each_pair's_order": {"agree": 1, "disagree": 2}, "mean_difference": 74.1, "mean_absolute_difference_as_percent_of_the_mean_size": 17.7, "mean_absolute_difference_in_changes_between_members_as_percent_of_their_mean_size": 107.4}, "CCSD(T) against ωB97M-V": {"on_each_member's_sign": {"agree": 3, "disagree": 0}, "on_each_pair's_order": {"agree": 2, "disagree": 1}, "mean_difference": 27.5, "mean_absolute_difference_as_percent_of_the_mean_size": 6.6, "mean_absolute_difference_in_changes_between_members_as_percent_of_their_mean_size": 50.8}}}]}